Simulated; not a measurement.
{"formula": "Cs3IO5", "space_group": "Cmcm", "property": "lattice thermal conductivity", "of": {"temperature_K": 300}, "method": {"name": "the phonons' Boltzmann equation by relaxation times, with three-phonon and isotope scattering, and wave-like tunnelling between branches, on forces from r²SCAN", "program": "The DFT code and phono3py 4.13, with our own scripts for the force constants", "known_error": "In our tests near 300 K, some in PBEsol, crystals that were too anharmonic for this method or had imaginary modes came out at 0.3 to 4 times the measured value."}, "notes": ["The crystal is taken as perfectly ordered, and any mixing of its elements on one kind of site, as in a solid solution, would usually lower the conductivity, and greatly if their masses differ widely.", "An element's sites are numbered in the order in which the structure lists them.", "Wavevectors q are in the reciprocal axes of the conventional cell.", "The values leave out spin–orbit coupling.", "The remaining notes are on the crystal's structure and ground state.", "The gap in r²SCAN is typically 20 to 30% too narrow, by our tests."], "caution": "Some of these results are doubtful; see the notes after them.", "structure": {"cell": {"a": 9.696, "b": 8.817, "c": 9.321}, "sites": [["Cs", "4c", 0, 0.2008, 0.25], ["Cs", "8e", 0.2711, 0, 0], ["I", "4c", 0, 0.7415, 0.25], ["O", "4c", 0, 0.5339, 0.25], ["O", "8f", 0, 0.1685, 0.5722], ["O", "8g", 0.1921, 0.7481, 0.25]], "relaxed_in": "r²SCAN", "starting_structure": "a calculated one from the Materials Cloud three-dimensional crystals database, as copied in the data set Massive Atomic Diversity"}, "values": {"conductivity_W_per_m_K": null}, "ground_state": {"method": "r²SCAN", "program": "dft", "energy_above_hull_meV_per_atom": 0, "magnetic_order": "none"}, "notes_on_the_results": {"notes": ["The conductivity isn't settled, since the fitted force constants give imaginary phonons, among them one of 8i cm⁻¹ at the zone-boundary point q = (1, 0, 0) (in the Brillouin zone of Cmcm), with 57% of its kinetic energy on Cs (33% on Cs1 and 24% on Cs2) and 42% on O (34% on O2), which may be the fit's error or a real instability.", "With the imaginary modes simply left out, phono3py gives 0.65 W/(m K) at 300 K, as a mean over directions, with principal values from 0.52 to 0.79. That is by relaxation times and tunnelling, and without four-phonon scattering. It may be far off, and counts as no value. In our test in DFT, five real crystals with modes of up to 110i cm⁻¹ came out at 0.3 to 1.9 times their measured conductivities.", "Its harmonic spectrum, by frozen waves, leaves it unsettled whether any mode is imaginary."]}, "run_times": {"this_property": ["Drawing of randomly displaced supercells: 2 s on 4 vCPUs (AMD EPYC).", "r²SCAN single point, 78 runs: from 8 s (54 atoms, 4 k-points) to 31 s (90 atoms, 6 k-points) on 16 vCPUs, summing to 20 min.", "r²SCAN single point, 4 runs (72 atoms, 2 k-points): 24 to 41 s each on 4 vCPUs (AMD EPYC), summing to 2.0 min.", "r²SCAN DFPT permittivity and Born charges with their ground state (18 atoms, 36 k-points, further k-points of its own for the field's response): 20 s on 16 vCPUs (AMD EPYC).", "phono3py, harmonic phonons, after a fit of force constants to given forces (18 atoms, 350 q-points): 86 s on 16 vCPUs (AMD EPYC).", "phono3py, phonon Boltzmann transport by relaxation times with three-phonon scattering, after a fit of force constants to given forces (18 atoms, 350 q-points): 1.9 min on 16 vCPUs (Intel Xeon).", "Together these used 6.4 vCPU-hours."]}}